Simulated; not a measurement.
{"formula": "Sb2AsP", "space_group": "Cm", "property": "spin–orbit splittings at the band edges", "method": {"name": "r²SCAN with spin–orbit coupling", "program": "dft", "known_error": "In our tests on 11 semiconductors with no atom heavier than tellurium, r²SCAN's split-off energies were typically 5% under the measured ones (in Carrier and Wei, arXiv:cond-mat/0403409), while its gaps are usually too narrow, and its spin splittings have had only one test against measurement (Sakano et al., arXiv:1205.3005)."}, "notes": ["The bands, and so the gap, were made self-consistent with spin–orbit coupling, with no atom moved.", "Coordinates of k are in the reciprocal axes of the conventional cell."], "caution": "The crystal's structure or ground state is in some doubt; see the notes after the results.", "structure": {"cell": {"a": 11.614, "b": 3.912, "c": 4.641, "beta": 90.37}, "sites": [["Sb", "2a", 0, 0, 0], ["Sb", "2a", 0.2665, 0, 0.4757], ["As", "2a", 0.4903, 0, 0.6112], ["P", "2a", 0.7849, 0, 0.1112]], "relaxed_in": "r²SCAN+rVV10", "starting_structure": "a calculated one from the Alexandria database"}, "values": {"r²SCAN_gap_without_the_coupling_eV": 0.2, "r²SCAN_gap_with_the_coupling_eV": 0.18, "valence_top_at": "near k = (0.08, 0, −0.4)", "conduction_bottom_at": "near k = (0.99, 0.1, 0.01)", "valence_spin_splitting_meV": 37, "conduction_spin_splitting_meV": 8}, "ground_state": {"method": "r²SCAN+rVV10", "program": "dft", "energy_above_hull_meV_per_atom": 57, "magnetic_order": "none"}, "notes_on_the_results": {"notes": ["Without the coupling, neither edge is a threefold level that lies clear of the other bands, so no split-off energy is given.", "Spins at the valence edge: the band's two branches lie 37 meV apart. The edge lies 0.148 Å⁻¹ from the zone-boundary point k = (0, 0, 0.5), where time reversal makes them meet, and 392 meV higher than the band there. That is more than the splitting, so the edge has been moved by something else, and no linear coefficient describes it. Close to that point the band's branches part by 2αk, with α of 0.15 eV Å along [0 1 0], 0.10 along [3 0 −2], and next to nothing at right angles to both, which doesn't count as the edge's.", "Spins at the conduction edge: the band's two branches lie 8.0 meV apart. The edge lies 0.161 Å⁻¹ from the zone-boundary point k = (1, 0, 0), where time reversal makes them meet, and 18 meV lower than the band there. That is more than the splitting, so the edge has been moved by something else, and no linear coefficient describes it. Close to that point the band's branches part by 2αk, with α of 0.14 eV Å roughly along [1 0 −1], 0.06 along [0 1 0], and next to nothing at right angles to both, which doesn't count as the edge's.", "The remaining notes are on the crystal's structure and ground state.", "In r²SCAN+rVV10, a gap as narrow as this crystal's is often half the real one, or less."]}, "run_times": {"this_property": ["r²SCAN single point, 2 runs (4 atoms): 7 s (100 k-points) and 13 s (384 k-points) on 4 vCPUs (AMD EPYC).", "r²SCAN single point with band energies, 4 runs (4 atoms, 200 k-points): from 7 s (bands at 11 k-points) to 20 s (bands at 317 k-points) on 4 vCPUs (AMD EPYC), summing to 52 s.", "r²SCAN+SOC single point with band energies (4 atoms, 144 k-points, with a search for the band edges over many further k-points): 12 s on 16 vCPUs (AMD EPYC).", "Together these used 8.0 vCPU-minutes."]}}